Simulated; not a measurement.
{"formula": "Li6Ti2O7", "space_group": "P-1", "property": "effective masses", "method": {"name": "r²SCAN without spin–orbit coupling or phonons, as the bare bands' conductivity masses, averaged over each edge's carriers at 300 K", "program": "The DFT code and BoltzTraP2 26.3.1"}, "notes": ["A carrier's mass is the harmonic mean over directions.", "The distance to the next band is the least at one k-point, among the states within 0.1 eV of the edge.", "Coordinates of k are in the reciprocal axes of the conventional cell.", "The remaining notes are on the crystal's structure and ground state.", "In a wide-gap oxide of Ti, V, Nb, Ta, Mo or W, the gap in r²SCAN is typically 0 to 15% below the measured edge of absorption, by our tests."], "caution": "Some of these results are doubtful; see the notes after them.", "values": {"electron_mass_mₑ": 3.0, "electron_masses_by_direction_mₑ": {"at 5° from the normal to the ac plane": 1.6, "at 5° from a": 3.1, "at 3° from the normal to the ab plane": 32}, "electron_density_of_states_mass_mₑ": 5.9, "effective_density_of_conduction_states_at_300_K_per_cm3": 3.6e+20, "conduction_bottom_at": "zone-boundary point k = (0.5, 0.5, 0)", "distance_to_the_next_conduction_band_eV": 0.24, "hole_mass_mₑ": 2.3, "hole_masses_by_direction_mₑ": {"at 4° from c": 1.3, "at 15° from [110]": 2.8, "at 17° from [1−10]": 4.6}, "hole_density_of_states_mass_mₑ": 5.1, "effective_density_of_valence_states_at_300_K_per_cm3": 2.9e+20, "valence_top_at": "near k = (0.33, 0.05, 0)", "distance_to_the_next_valence_band_eV": 0.01}, "structure": {"cell": {"a": 5.027, "b": 5.048, "c": 5.776, "alpha": 88.71, "beta": 73.49, "gamma": 78.3}, "sites": [["Li", "2i", 0.2528, 0.5761, 0.4298], ["Li", "2i", 0.2789, 0.1295, 0.1609], ["Li", "2i", 0.3097, 0.1479, 0.6842], ["Ti", "2i", 0.2497, 0.646, 0.9165], ["O", "1a", 0, 0, 0], ["O", "2i", 0.0094, 0.5061, 0.7648], ["O", "2i", 0.4731, 0.7621, 0.6416], ["O", "2i", 0.4807, 0.7225, 0.1235]], "relaxed_in": "r²SCAN", "starting_structure": "a calculated one from the Open Quantum Materials Database"}, "ground_state": {"method": "r²SCAN", "program": "dft", "energy_above_hull_meV_per_atom": 0, "magnetic_order": "none"}, "notes_on_the_results": {"on_the_method": {"known_error": "We have no test on bands as narrow as its electrons', whose masses depend strongly on the functional, and whose real carriers often hop as small polarons, while in our tests the holes' masses of nine semiconductors were 13% off HSE06's."}}, "run_times": {"this_property": ["r²SCAN single point with band energies, 5 runs (15 atoms, 72 k-points): from 8 s (bands at 320 k-points) to 14 s (bands at 288 k-points) on 16 vCPUs (Intel Xeon), summing to 53 s.", "r²SCAN single point with band energies (15 atoms, 72 k-points, bands at 1 k-point): 8 s on 4 vCPUs (Intel Xeon).", "BoltzTraP2, band interpolation and Boltzmann transport (15 atoms, 7 bands, 713 irreducible k-points): 15 s on 4 vCPUs (AMD EPYC).", "Together these used 16 vCPU-minutes."]}}